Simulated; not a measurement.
{"formula": "WMo2S6", "space_group": "P-6m2", "property": "second-order optical susceptibility", "method": {"name": "r²SCAN perturbation theory to third order, for the electrons at low frequency with the ions held, on the structure from r²SCAN+rVV10", "program": "The DFT code, with our own scripts for the figures over directions", "known_error": "In our tests on CdTe, ZnGeP₂, GaAs and ZnO, whose gaps in r²SCAN are under 1.5 eV, the largest entries were 1.2, 1.2, 1.35 and 3.2 times those measured with infrared light (ZnO's by Zu et al., arXiv:2304.14532), and a smaller entry was far rougher."}, "notes": ["The response has local fields but no excitons, and keeps r²SCAN's own gap, which is about 1.2 eV on its k-mesh, though a mesh can miss the band edges.", "d is half of χ⁽²⁾, in Voigt's notation with x along a and z along c. Symmetry, and Kleinman's at low frequency, gives the entries that aren't listed, and all change sign in the inverted crystal.", "A powder's d is Kurtz and Perry's root mean square over orientations, which ignores phase matching. The largest d is a size, without its sign.", "A direction in square brackets is a lattice vector's.", "The values leave out spin–orbit coupling."], "caution": "The crystal's structure or ground state is in some doubt; see the notes after the results.", "structure": {"cell": {"a": 3.171, "c": 19.269}, "sites": [["W", "1a", 0, 0, 0], ["Mo", "2h", "1/3", "2/3", 0.3234], ["S", "2g", 0, 0, 0.2427], ["S", "2g", 0, 0, 0.4042], ["S", "2h", "1/3", "2/3", 0.0811]], "relaxed_in": "r²SCAN+rVV10", "starting_structure": "a calculated one from the Alexandria database"}, "values": {"powder_d_pm_per_V": 4.6, "largest_d_with_pump_and_harmonic_polarised_alike_pm_per_V": 6.67, "light_polarised_for_that_d": "along [1 −1 0]", "d_pm_per_V": {"d22": -6.67}, "refractive_indices_for_light_polarised": {"across c": 3.709, "along c": 2.225}, "miller_ratio_pm_per_V": 0.005}, "ground_state": {"method": "r²SCAN+rVV10", "program": "dft", "energy_above_hull_meV_per_atom": 8, "magnetic_order": "none"}, "notes_on_the_results": {"notes": ["Miller's ratio is the powder's d over the cube of the mean linear susceptibility. The run bounds its own numerical error at 0.01 pm/V in an entry of d.", "The remaining notes are on the crystal's structure and ground state.", "In a separate calculation of its elastic constants at 0 K, a strain lowered the structure's energy, so it came out mechanically unstable. These values are for it undistorted.", "At its size, the gap in r²SCAN+rVV10 is typically 20 to 40% too narrow, by our tests, and can be under half the real one."]}, "run_times": {"this_property": ["r²SCAN DFPT Raman tensors and χ⁽²⁾ with their ground state (9 atoms, 98 k-points, 288-point k-mesh for the density and further k-points of its own for the field's response): 2.9 min on 16 vCPUs (AMD EPYC)."]}}